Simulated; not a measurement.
{"formula": "CaZrSi6O15·2H2O", "space_group": "C2/m", "property": "Bader charges", "method": {"name": "r²SCAN, with Bader's analysis of the density", "program": "our DFT code", "known_error": "In our tests on over 100 crystals, our DFT code's and VASP's mean charges of an element differed by 0.01 e in the median, and by about 0.3 e at most, in perchlorates, where our DFT code's match a calculation with all the electrons."}, "notes": ["Sites are numbered by element in the order of the structure's list, and are given only where an element's atoms differ by 0.05 e or more.", "A Bader charge is not an oxidation state: in a salt it's usually smaller, and in an alloy it also counts how the atoms share the space.", "Our own script averages the atoms' charges, and gives any maximum of the density on a bond between two like atoms of a non-metal or metalloid to those atoms.", "The remaining notes are on the crystal's structure and ground state.", "The gap in r²SCAN is typically 20 to 30% too narrow, by our tests."], "caution": "The crystal's structure or ground state is in some doubt; see the notes after the results.", "structure": {"cell": {"a": 14.052, "b": 14.197, "c": 7.913, "beta": 108.89}, "sites": [["Ca", "4i", 0.251, 0, 0.9629], ["Zr", "4e", 0.25, 0.25, 0], ["H", "8j", 0.0367, 0.0541, 0.7745], ["H", "8j", 0.0363, 0.4455, 0.8167], ["Si", "8j", 0.0037, 0.2552, 0.301], ["Si", "8j", 0.1671, 0.1106, 0.2819], ["Si", "8j", 0.1834, 0.386, 0.3304], ["O", "4h", 0, 0.2385, 0.5], ["O", "4i", 0.0807, 0, 0.789], ["O", "4i", 0.1416, 0, 0.2906], ["O", "4i", 0.321, 0, 0.6929], ["O", "4i", 0.4209, 0, 0.1413], ["O", "8j", 0.0609, 0.1641, 0.252], ["O", "8j", 0.0692, 0.3507, 0.2997], ["O", "8j", 0.1042, 0.2667, 0.8421], ["O", "8j", 0.2111, 0.129, 0.1217], ["O", "8j", 0.2265, 0.3496, 0.1781], ["O", "8j", 0.2469, 0.1425, 0.4711]], "relaxed_in": "r²SCAN", "starting_structure": "a calculated one from the Materials Project"}, "values": {"mean_charges_e": {"Ca": 1.67, "Zr": 2.81, "H": 0.63, "Si": 3.35, "O": -1.59}, "charges_of_unlike_sites_e": {"O1": -1.69, "O2": -1.25, "O3": -1.7, "O4": -1.7, "O5": -1.26, "O6": -1.69, "O7": -1.69, "O8": -1.55, "O9": -1.58, "O10": -1.57, "O11": -1.69}, "mean_basin_volumes_Å3": {"Ca": 12.0, "Zr": 10.0, "H": 2.1, "Si": 2.7, "O": 18.2}}, "ground_state": {"method": "r²SCAN", "program": "our DFT code", "energy_above_hull_meV_per_atom": 8, "magnetic_order": "none"}, "notes_on_the_results": {"notes": ["The basins leave out 5% of the cell, where the density is under 0.001 electrons per bohr³.", "The remaining notes are on the crystal's structure and ground state.", "The crystal's relaxation moved far from the starting structure."]}, "run_times": {"this_property": ["Our DFT code, r²SCAN single point with Bader charges (58 atoms, 60 k-points): 37 s on 16 vCPUs (AMD EPYC)."]}}